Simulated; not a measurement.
{"formula": "AlCl3", "space_group": "C2/m", "property": "relaxed structure and ground state", "method": {"name": "vdW-DF3-opt2", "program": "VASP 6.6.1", "in_general": "The crystal is relaxed with density functional theory in VASP, a plane-wave PAW code, using vdW-DF3-opt2, a nonlocal van der Waals functional, with spin. DFT starts from a learned potential's guess (PET-MAD or PET-OMat) where that lies near the starting structure, and from the starting structure too where the guess goes far. A few collinear magnetic orders are tried wherever a moment survives, and the relaxation keeps the starting symmetry unless such an order lowers it. All this is at 0 K, for perfectly ordered crystals, without zero-point energy, spin–orbit coupling or a Hubbard U. VASP gives the energies, forces and stresses, and our own optimiser moves the atoms and the cell, with the stress corrected for the finite cutoff."}, "structure": {"cell": {"a": 5.927, "b": 10.259, "c": 6.078, "beta": 108.53}, "sites": [["Al", "4g", 0, 0.1665, 0], ["Cl", "4i", 0.2191, 0, 0.2326], ["Cl", "8j", 0.2477, 0.1774, 0.7699]], "relaxed_in": "vdW-DF3-opt2", "starting_structure": "a measured one from the Crystallography Open Database", "before_relaxation": {"space_group": "C2/m", "cell": {"a": 5.914, "b": 10.234, "c": 6.148, "beta": 108.25}, "sites": [["Al", "4g", 0, 0.1662, 0], ["Cl", "4i", 0.2147, 0, 0.2263], ["Cl", "8j", 0.2482, 0.1787, 0.7752]]}}, "values": {"volume_Å3_per_atom": 21.9, "density_g_per_cm3": 2.53, "formation_energy_eV_per_atom": -1.747, "band_gap_eV": 4.95, "least_direct_gap_eV": 5.05, "magnetic_order": "none"}, "measured": ["Measured at an unlisted temperature: a = 5.914 Å, b = 10.234 Å, c = 6.148 Å and β = 108.25° (Zhurnal Neorganicheskoi Khimii 37, 266, 1992; COD 1535669). The relaxed volume is 0.8% smaller. In the measured cell, the relaxed fractional coordinates put every atom within 0.04 Å of its measured place."], "notes_on_the_results": {"notes": ["Relaxed AlCl₃: space group C2/m, 8 atoms in the primitive cell, 21.90 Å³ per atom, 2.53 g/cm³", "Neighbours: Al has 6 Cl at 2.33 Å [AlCl₆ octahedron, angles 85 to 94°]. Cl1 has 2 Al at 2.33 Å (94° apart). Cl2 has 2 Al at 2.33 Å (95° apart). The shortest Al–Al distance is 3.42 Å.", "The strongest bonds, judged by their lengths, form layers, and the shortest contact between those is Cl–Cl at 3.61 Å.", "Formation energy: −1.747 eV per atom, from fcc Al (space group Fm-3m) and Cl₂ molecules.", "Magnetism: no moments survive from a start with parallel spins.", "Band gap (vdW-DF3-opt2): 4.95 eV, indirect, from the zone-boundary point k = (0, 1, 0) to the zone-boundary point k = (0.5, 0.5, −0.5). The least direct gap is 5.05 eV, at the zone-boundary point k = (0, 1, 0). Here k is in the reciprocal axes of the conventional cell."]}, "run_times": {"this_calculation": ["VASP, vdW-DF3-opt2 single point (8 atoms, 3×3×3 k-mesh, spin-polarised, light settings): 20 s on 16 vCPUs (AMD EPYC).", "The learned potential PET-OMat, finite-difference Hessian to precondition DFT's relaxation, 2 runs (8 atoms): 8 to 12 s each on 4 vCPUs.", "VASP, vdW-DF3-opt2 relaxation, 2 runs (8 atoms): 1.9 min (5×5×5 k-mesh, 3 steps) and 2.1 min (3×3×3 k-mesh, 5 steps) on 16 vCPUs (AMD EPYC).", "VASP, vdW-DF3-opt2 single point with band energies (8 atoms, 60 k-points, bands at 108 k-points): 52 s on 16 vCPUs (AMD EPYC).", "Together these used 86 vCPU-minutes."]}}